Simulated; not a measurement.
{"formula": "Mg4FeO5", "space_group": "P-1", "property": "band gap and magnetic moments under pressure", "method": {"name": "r²SCAN+U (U = 2.5 eV on Fe), from cells of slightly less and more volume with the shape and atoms relaxed, at 0 K", "program": "dft", "known_error": "In our tests of r²SCAN on nine mostly stiff crystals without moments, the gap's dE/d ln V was on average 1.0 eV from the measured one and its dE/dP 7 meV per GPa, though a soft crystal's error per GPa can be many times that, and those tests say nothing of a magnet's slopes."}, "notes": ["The remaining notes are on the crystal's structure and ground state.", "In our tests on oxides, the gap in r²SCAN with a U missed measured ones by 0.5 eV on average, and was about as often too wide as too narrow.", "r²SCAN+U can choose the wrong magnetic order, or give one to a crystal that really has none.", "With a U, an order of the d orbitals can distort a crystal far more than it really does."], "caution": "Some of these results are doubtful; see the notes after them.", "structure": {"cell": {"a": 2.98, "b": 5.162, "c": 6.727, "alpha": 98, "beta": 102.54, "gamma": 105.88}, "sites": [["Mg", "2i", 0.2003, 0.799, 0.6006], ["Mg", "2i", 0.41, 0.6056, 0.2027], ["Fe", "1a", 0, 0, 0], ["O", "1h", 0.5, 0.5, 0.5], ["O", "2i", 0.1038, 0.8991, 0.3065], ["O", "2i", 0.2764, 0.6898, 0.8965]], "relaxed_in": "r²SCAN+U (U = 2.5 eV on Fe)", "starting_structure": "a calculated one from the Materials Project"}, "values": {"gap_slope_with_pressure_meV_per_GPa": null, "gap_slope_with_log_volume_eV": null, "least_direct_gap_slope_with_log_volume_eV": null, "log_moment_slope_with_log_volume": 0.05, "hydrostatic_bulk_modulus_GPa": 168}, "measured": ["Measured on Mg0.8Fe0.2O (alloy, rock-salt, Fm-3m): bulk modulus 158 GPa (300 K, isothermal, second-order Birch-Murnaghan fit, X-ray diffraction).", "Measured on Mg0.8Fe0.2O (alloy, cubic B1 (rocksalt), high-spin, Fm-3m): bulk modulus 158 GPa (300 K, synchrotron powder XRD in diamond-anvil cell)."], "ground_state": {"method": "r²SCAN+U", "program": "dft", "energy_above_hull_meV_per_atom": 10, "band_gap_eV": 3.28, "magnetic_order": "antiferromagnetic"}, "notes_on_the_results": {"notes": ["With 2% less and more volume (steps of 0.02 in ln V), and the shape and atoms relaxed, in the same magnetic order, the pressure changes by +3.50 and −3.22 GPa, which is a bulk modulus of 168 GPa. Each 1% of volume changes a by 0.34%, b by 0.30% and c by 0.35%, and the angles too.", "The r²SCAN+U gap changes by +45 meV when squeezed and by −122 meV when stretched. Those make no single slope. The squeezed side alone gives a dE/d ln V of −2.25 eV and the stretched side −6.09, and neither counts as a result.", "The least direct gap changes by −24 meV when squeezed and by −55 meV when stretched. Those make no single slope. The squeezed side alone gives a dE/d ln V of 1.22 eV and the stretched side −2.73, and neither counts as a result.", "The integral of the spin density's size, which is 0.39 μB per atom, changes by −0.11% when squeezed and by +0.11% when stretched, so d ln m/d ln V is 0.05.", "The remaining notes are on the crystal's structure and ground state.", "The crystal's relaxation began in space group C2/m with 10 atoms in the primitive cell, and didn't keep that symmetry.", "The lowest calculated mixture of competing phases rests on the fitted energy of Fe, with which that metal's compounds are usually off by 0.1 eV for each of its atoms, and seldom by over 0.3. Alloys and other metal-rich compounds of Fe are left out in r²SCAN+U, and one of them might lower the mixture."]}, "run_times": {"this_property": ["r²SCAN+U relaxation in a fixed cell, 9 runs (20 atoms, 210 k-points, spin-polarised): from 41 s (2 steps) to 82 s (4 steps) on 16 vCPUs (AMD EPYC), summing to 9.4 min.", "r²SCAN+U single point with band energies, 3 runs (20 atoms, 210 k-points, bands at 94 k-points, spin-polarised): 27 to 35 s each on 16 vCPUs (AMD EPYC), summing to 96 s.", "Together these used 2.9 vCPU-hours."]}}